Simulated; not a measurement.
{"formula": "RbLiPaTe4", "space_group": "P2_1/m", "property": "orbital make-up of the electronic states", "method": {"name": "r²SCAN+rVV10, with Löwdin's projections of the states", "program": "our DFT code", "known_error": "In our tests on 61 crystals, our DFT code and VASP agreed within 0.05 eV on a centre and 1 point on a share nine times in ten, but another choice of orbitals often changes a share by 10 to 60% of itself, and typically moves a centre by 0.1 eV, or by 0.3 for an early metal's d and 0.7 for a metal's p."}, "notes": ["Our DFT code projects the states on free atoms' orbitals, made orthogonal by Löwdin's method, and our own script averages over energy, so counts and shares are approximate.", "A shell's centre is the mean energy of the middle 80% of its filled states, over all its element's atoms, and its marks are the means around their 10% and 90% points. Its count includes its share of the bonds, so a formally empty shell has one too.", "Energies are from the Fermi level, and states are counted down to −12 eV, or −17 for Rb 4p, Pa 6d, Te 5s and Te 5p. A shell may have gaps between its marks, so its centre is a mean and needn't be a level. Weight in a distant band can pull a mark far out, and the centre too.", "In reality the 5f states of Pa are much changed by spin–orbit coupling and by correlation, which are left out, so their figures are only a rough guide.", "Densities of states are of both spins, and are converged to about 5%, except beside narrow peaks and in dips. Those at the Fermi level are averaged over about 0.1 eV, so beside a steep edge they take in its tail.", "The empty d shell of Rb isn't projected on, though those of Ca, Sr and Ba are. So the other atoms' figures take in part of that weight, and can read up to about a fifth higher than they would beside one of those three.", "The rest of the states lies in shells that aren't named, such as most elements' outer s, or in no orbital, as between the atoms. Most metals' empty p shells aren't projected on, so their neighbours' counts and shares take in part of that weight.", "The d shell of Pa is wide enough to take in part of the neighbours' states, so its weight in the filled states and at the Fermi level can be too high.", "These states are calculated without spin–orbit coupling, which would split Rb 4p and Te 5p.", "The remaining notes are on the crystal's structure and ground state.", "Few compounds of Pa have been made, so a missing competing phase is likelier than usual.", "DFT can miss strong correlation in the 5f bands of protactinium, so the real states at the Fermi level may be quite different."], "values": {"filled_shells": {"Rb 4p": {"electrons_per_atom": 6.0, "centre_eV": -11.73, "lower_mark_eV": -11.9, "upper_mark_eV": -11.3}, "Pa 6d": {"electrons_per_atom": 2.9, "centre_eV": null, "lower_mark_eV": null, "upper_mark_eV": -1.6}, "Pa 5f": {"electrons_per_atom": 1.8, "centre_eV": -1.57, "lower_mark_eV": -3.1, "upper_mark_eV": -0.5}, "Te 5s": {"electrons_per_atom": 1.7, "centre_eV": -10.98, "lower_mark_eV": -12.3, "upper_mark_eV": -8.9}, "Te 5p": {"electrons_per_atom": 4.4, "centre_eV": -2.55, "lower_mark_eV": -4.4, "upper_mark_eV": -1.2}}, "states_at_the_fermi_level_per_eV_per_atom": 0.15, "mean_states_per_eV_per_atom_in_ranges_from_the_fermi_level": {"−1.5 to 0 eV": 0.48, "−0.3 to 0 eV": 0.12, "0 to 0.3 eV": 0.43, "0 to 1.5 eV": 1.35}, "shares_at_the_fermi_level_percent": {"Pa 5f": 65, "Te 5p": 27, "Pa 6d": 4, "Te 5s": 1, "the rest": 2}, "states_at_the_fermi_level_per_eV_per_atom_of_its_element": {"Pa 6d": 0.043, "Pa 5f": 0.71, "Te 5s": 0.004, "Te 5p": 0.074}}, "structure": {"cell": {"a": 7.648, "b": 6.271, "c": 10.08, "beta": 109.87}, "sites": [["Rb", "2e", 0.2261, 0.25, 0.0535], ["Li", "2e", 0.7419, 0.25, 0.6896], ["Pa", "2e", 0.2714, 0.25, 0.5631], ["Te", "2e", 0.5398, 0.25, 0.852], ["Te", "2e", 0.5618, 0.25, 0.4136], ["Te", "4f", 0.0257, 0.5092, 0.6988]], "relaxed_in": "r²SCAN+rVV10", "starting_structure": "a calculated one from the Alexandria database"}, "ground_state": {"method": "r²SCAN+rVV10", "program": "our DFT code", "energy_above_hull_meV_per_atom": 57, "magnetic_order": "none"}, "notes_on_the_results": {"notes": ["Part of Pa 6d lies far down, among the s bands, which pull its lower mark down to −10.9 eV, and can pull its centre too, which comes out at −3.92 eV, so neither is given as a value.", "Within 1.5 eV of the Fermi level the density of states, per eV and atom and averaged over about 0.1 eV, is highest (3.64) at +0.45 eV. It stays above half of that from +0.33 to +0.88 eV. Within 1.5 eV of the Fermi level it is lowest (0.093) at −0.35 eV.", "The remaining notes are on the crystal's structure and ground state.", "Spin–orbit coupling takes the ground state's density of states at the Fermi level from 0.15 to 0.24 per eV per atom."]}, "run_times": {"this_property": ["Our DFT code, r²SCAN+rVV10 single point with density of states (14 atoms, 120 k-points, 693-point k-mesh for the density of states): 2.2 min on 16 vCPUs (Intel Xeon)."]}}